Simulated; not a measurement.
{"formula": "FeIn2Te4", "space_group": "I-4", "property": "electric field gradients and quadrupole couplings", "method": {"name": "r²SCAN+rVV10", "program": "dft", "known_error": "In our tests on 74 crystals, none a known magnet or with a U, 83 quadrupole couplings lay typically 10% from the measured ones, but small ones can be far off, and in four salts with nearly degenerate d orbitals Fe's Mössbauer splittings were mostly 1.6 to 3 times too large."}, "notes": ["The gradients are for atoms at rest. Vzz is the tensor's principal value of largest size. A coupling is the size of eQVzz/h, for the isotope's tabulated quadrupole moment Q (Stone, IAEA, INDC(NDS)-0833, 2021). A site's number counts its element's sites in the structure's order.", "Spin–orbit coupling is left out, which can move the gradients at and beside In and Te. In our tests it moved some heavy elements' by next to nothing, and Bi's in Bi₂Se₃ by over half.", "The remaining notes are on the crystal's structure and ground state.", "Without a U, the gap in r²SCAN+rVV10 of a compound with moments on an open d shell can be several times too narrow.", "r²SCAN+rVV10 can choose the wrong magnetic order, or give one to a crystal that really has none."], "caution": "The crystal's structure or ground state is in some doubt; see the notes after the results.", "values": {"sites": {"Fe": {"Vzz_1e21_V_per_m2": 13.9, "asymmetry": 0.69}, "In1": {"Vzz_1e21_V_per_m2": 0.89, "asymmetry": 0.45, "Vzz_axis": "along c", "isotope": "115In", "quadrupole_coupling_size_MHz": 16.6, "highest_NQR_line_MHz": 2.73}, "In2": {"Vzz_1e21_V_per_m2": 1.53, "asymmetry": 0.38, "Vzz_axis": "along c", "isotope": "115In", "quadrupole_coupling_size_MHz": 28.6, "highest_NQR_line_MHz": 4.71}, "Te": {"Vzz_1e21_V_per_m2": -30.0, "asymmetry": 0.46}}}, "structure": {"cell": {"a": 6.185, "c": 12.226}, "sites": [["Fe", "2a", 0, 0, 0], ["In", "2b", 0, 0, 0.5], ["In", "2c", 0, 0.5, 0.25], ["Te", "8g", 0.2124, 0.2625, 0.8688]], "relaxed_in": "r²SCAN+rVV10", "starting_structure": "a calculated one from the Alexandria database"}, "ground_state": {"method": "r²SCAN+rVV10", "program": "dft", "energy_above_hull_meV_per_atom": 34, "magnetic_order": "antiferromagnetic"}, "notes_on_the_results": {"notes": ["By Löwdin's projections, In1's p orbital along the axis of Vzz holds 0.57 electrons, and the two across it 0.59 each on average; In2's p orbital along the axis of Vzz holds 0.58 electrons, and the two across it 0.58 each on average. These counts move charge from anions to cations, so they compare only between sites with like neighbours, and to about 0.03 electron. In our tests an imbalance of under 0.2 electron followed the gradient poorly.", "The gradients are those of the magnetic state, whose order, uneven filling of the orbitals or slight distortion can give a site a gradient or an asymmetry that the structure's symmetry forbids. Where it makes a site's atoms differ, the largest is given. Vzz runs from −30.0 to −28.9 at Te. An NQR line leaves out the hyperfine field of that order, which would split it.", "The remaining notes are on the crystal's structure and ground state.", "Another structure of this formula, one built by analogy with a form of MnIn₂Te₄, in space group I-42m, lies 6 meV per atom below the crystal.", "In its magnetic order, a distortion strains the crystal by up to 0.6% and shifts atoms by up to 0.02 Å, which is averaged out in the structure that is given."]}, "run_times": {"this_property": ["r²SCAN+rVV10 single point with electric field gradients (14 atoms, 108 k-points, spin-polarised): 82 s on 16 vCPUs (AMD EPYC).", "r²SCAN+rVV10 single point (14 atoms, 108 k-points, spin-polarised): 2.9 min on 16 vCPUs (Intel Xeon).", "Together these used 68 vCPU-minutes."]}}